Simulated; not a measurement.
{"formula": "SrGe(BO3)2", "space_group": "R-3", "property": "band gap", "method": {"name": "HSE06, without phonons or spin–orbit coupling, but for the values that name the coupling", "program": "dft"}, "notes": ["Coordinates of k are in the reciprocal axes of the conventional cell."], "structure": {"cell": {"a": 4.781, "c": 16.403}, "sites": [["Sr", "3a", 0, 0, 0], ["Ge", "3b", 0, 0, 0.5], ["B", "6c", 0, 0, 0.2293], ["O", "18f", 0.02, 0.416, 0.9008]], "relaxed_in": "r²SCAN", "starting_structure": "a calculated one, made by putting other elements into a structure from the Materials Project or the Crystallography Open Database and relaxing it with the learned potential PET-OMat"}, "values": {"band_gap_eV": 6.5, "gap_type": "indirect", "valence_top_at": "zone-boundary point k = (0.5, 0, 0.5)", "conduction_bottom_at": "zone-boundary point k = (0, 0, 1.5)", "least_direct_gap_eV": 6.84, "least_direct_gap_at": "zone-boundary point k = (0, 0, 1.5)", "band_gap_with_spin_orbit_eV": 6.5}, "ground_state": {"method": "r²SCAN", "program": "dft", "energy_above_hull_meV_per_atom": 14, "band_gap_eV": 5.31, "magnetic_order": "none"}, "notes_on_the_results": {"notes": ["Spin–orbit coupling doesn't change the gap in r²SCAN on this structure, and so is taken not to change HSE06's."], "on_the_method": {"known_error": "In our tests on 19 crystals other than halides to which it gave over 6 eV, HSE06 missed the measured gap, mostly an edge of absorption, by 0.65 eV on average, and was usually too narrow."}}, "run_times": {"this_property": ["HSE06 single point with band energies (10 atoms, 4×4×4 k-mesh, bands at 1 k-point): 26 s on 16 vCPUs (AMD EPYC).", "r²SCAN+SOC single point with band energies (10 atoms, 98 k-points, with a search for the band edges): 38 s on 16 vCPUs (Intel Xeon).", "Together these used 17 vCPU-minutes.", "Of these, the runs added for a study of the band edges with spin–orbit coupling used 10 vCPU-minutes."]}}